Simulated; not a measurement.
{"formula": "CaIrO3", "space_group": "R-3c", "property": "Bader charges", "method": {"name": "r²SCAN, with Bader's analysis of the density", "program": "our DFT code", "known_error": "In our tests on over 100 crystals, our DFT code's and VASP's mean charges of an element differed by 0.01 e in the median, and by about 0.3 e at most, in perchlorates, where our DFT code's match a calculation with all the electrons."}, "notes": ["A Bader charge is not an oxidation state: in a salt it's usually smaller, and in an alloy it also counts how the atoms share the space.", "Our own script averages the atoms' charges, and gives any maximum of the density on a bond between two like atoms of a non-metal or metalloid to those atoms.", "Electrons between the atoms, as in an electride, count as an atom's unless the density has a maximum there.", "The values leave out spin–orbit coupling.", "The remaining notes are on the crystal's structure and ground state.", "Without a U, r²SCAN can turn an insulating oxide or halide with moments into a metal.", "The magnetic orders were compared without spin–orbit coupling, which is strong on Ir, and can change which is lowest.", "r²SCAN can give a metal moments that are too large, or that the real one lacks, and can choose the wrong order."], "caution": "The crystal's structure or ground state is in some doubt; see the notes after the results.", "structure": {"cell": {"a": 5.583, "c": 12.789}, "sites": [["Ca", "6a", 0, 0, 0.25], ["Ir", "6b", 0, 0, 0], ["O", "18e", 0.4029, 0, 0.25]], "relaxed_in": "r²SCAN", "starting_structure": "a calculated one from the Open Quantum Materials Database"}, "values": {"mean_charges_e": {"Ca": 1.61, "Ir": 1.74, "O": -1.12}, "mean_basin_volumes_Å3": {"Ca": 11.3, "Ir": 12.2, "O": 11.4}}, "ground_state": {"method": "r²SCAN", "program": "our DFT code", "energy_above_hull_meV_per_atom": 81, "magnetic_order": "ferromagnetic"}, "notes_on_the_results": {"notes": ["The remaining notes are on the crystal's structure and ground state.", "The crystal lies 81 meV per atom above another structure of this formula, a measured one (COD 9010357) in space group Cmcm.", "The Ir ions lie on a symmetry axis and, by a rough count from the net moment, may have their d level partly filled, and no run started from a Jahn–Teller distortion that alternates from ion to ion. So r²SCAN could have missed a gap that needs such a distortion, or an order of the orbitals or charges.", "Spin–orbit coupling takes the ground state's density of states at the Fermi level from 0.32 to 0.24 per eV per atom.", "Spin–orbit coupling takes the ground state's largest spin moment from 0.47 to 0.23 μB."]}, "run_times": {"this_property": ["Our DFT code, r²SCAN single point with Bader charges (10 atoms, 1,024 k-points, spin-polarised): 16 s on 16 vCPUs (AMD EPYC)."]}}